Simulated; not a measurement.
{"formula": "LiTiO(PO4)", "space_group": "Pnma", "property": "lattice thermal conductivity", "of": {"temperature_K": 300}, "method": {"name": "the phonons' Boltzmann equation with three-phonon, four-phonon and isotope scattering, and wave-like tunnelling between branches, on forces from r²SCAN", "program": "The DFT code, phono3py 4.13 and FourPhonon 1.3, with our own scripts for the force constants", "known_error": "In our test of r²SCAN near 300 K on 44 crystals that are bonded in three dimensions, it lay typically 13% above single crystals' measured values and 50% above polycrystals', and one in ten was off by a factor of 2."}, "notes": ["The conductivity is a mean over directions, for the perfect lattice as it is at 0 K, whether or not that survives to this temperature.", "The force constants were fitted to the forces in 46 randomly displaced supercells, with Born charges found by perturbation theory with r²SCAN.", "The strongest bonds set the cubic forces' share, which says little of a loosely held atom.", "The carriers' medians are weighted by the heat that each mode carries, and that of the free path needn't be the product of the other two. These medians follow whichever modes still carry the heat, so more scattering can raise them.", "Branches are counted from the lowest at each wavevector.", "The phonons' mesh has 175 wavevectors, and a listed mode's share of the heat is that of all its equivalent wavevectors together. The modes nearest Γ also stand for the longer waves that the mesh misses, so their shares, and those of the lowest frequencies, depend on the mesh.", "Tunnelling between branches is in the conductivity, and is left out of the shares of the heat and of the medians.", "An element's sites are numbered in the order in which the structure lists them.", "Wavevectors q are in the reciprocal axes of the conventional cell.", "The remaining notes are on the crystal's structure and ground state.", "In a wide-gap oxide of Ti, V, Nb, Ta, Mo or W, the gap in r²SCAN is typically 0 to 15% below the measured edge of absorption, by our tests."], "structure": {"cell": {"a": 7.377, "b": 6.385, "c": 7.244}, "sites": [["Li", "4a", 0, 0, 0], ["Ti", "4c", 0.1654, 0.25, 0.2796], ["P", "4c", 0.374, 0.25, 0.8714], ["O", "4c", 0.0489, 0.25, 0.5141], ["O", "4c", 0.206, 0.25, 0.9984], ["O", "4c", 0.3889, 0.25, 0.3456], ["O", "8d", 0.1282, 0.5563, 0.2464]], "relaxed_in": "r²SCAN", "starting_structure": "a measured one from the Crystallography Open Database"}, "values": {"conductivity_W_per_m_K": 3.3, "conductivity_by_axis_W_per_m_K": {"a": 2.9, "b": 4.0, "c": 2.9}, "isotopically_pure_conductivity_W_per_m_K": 3.3, "conductivity_in_100_nm_grains_W_per_m_K": 2.8, "conductivity_by_axis_within_one_100_nm_grain_W_per_m_K": {"a": 2.6, "b": 3.5, "c": 2.4}, "frequency_below_which_heat_is_carried_in_100_nm_grains_cm-1": {"50%": 97, "90%": 482}, "percent_of_heat_by_the_lowest_three_branches_in_100_nm_grains": 59, "lattice_thermal_diffusivity_mm2_per_s": 1.3, "isochoric_heat_capacity_MJ_per_m3_K": 2.6, "heat_carriers": {"median_free_path_nm": 10, "median_speed_km_per_s": 3.9, "median_lifetime_ps": 2.9, "percent_of_heat_capacity_that_carries_half_the_heat": 1.1}, "frequency_below_which_heat_is_carried_cm-1": {"50%": 87, "90%": 413}, "percent_of_heat_by_frequency_cm-1": {"0 to 100": 59, "100 to 200": 22, "200 to 300": 5, "300 to 400": 4, "400 to 500": 2, "500 to 600": 1, "600 to 700": 1, "700 to 800": 2, "over 800": 4}, "percent_of_heat_by_branch": {"1": 22, "2": 27, "3": 16, "4": 2, "5": 2, "6": 3, "7 to 96": 28}, "modes_that_carry_the_most_heat": [{"branch": 3, "at": "q = (1/5, 1/7, 0)", "equivalent_wavevectors": 4, "frequency_cm-1": 87, "speed_km_per_s": 7.4, "lifetime_ps": 3.8, "percent_of_heat": 3.4}, {"branch": 2, "at": "q = (0, 0, 1/5)", "equivalent_wavevectors": 2, "frequency_cm-1": 44, "speed_km_per_s": 4.6, "lifetime_ps": 15, "percent_of_heat": 3.4}, {"branch": 3, "at": "q = (0, 1/7, 0)", "equivalent_wavevectors": 2, "frequency_cm-1": 70, "speed_km_per_s": 8.9, "lifetime_ps": 5.2, "percent_of_heat": 3.3}, {"branch": 2, "at": "q = (1/5, 1/7, 1/5)", "equivalent_wavevectors": 8, "frequency_cm-1": 73, "speed_km_per_s": 4.7, "lifetime_ps": 4.3, "percent_of_heat": 2.9}, {"branch": 2, "at": "q = (0, 1/7, 1/5)", "equivalent_wavevectors": 4, "frequency_cm-1": 54, "speed_km_per_s": 4.3, "lifetime_ps": 8.5, "percent_of_heat": 2.7}, {"branch": 2, "at": "q = (1/5, 0, 0)", "equivalent_wavevectors": 2, "frequency_cm-1": 41, "speed_km_per_s": 4.5, "lifetime_ps": 11, "percent_of_heat": 2.4}, {"branch": 2, "at": "q = (0, 1/7, 0)", "equivalent_wavevectors": 2, "frequency_cm-1": 34, "speed_km_per_s": 4.6, "lifetime_ps": 14, "percent_of_heat": 2.3}, {"branch": 1, "at": "q = (1/5, 1/7, 1/5)", "equivalent_wavevectors": 8, "frequency_cm-1": 58, "speed_km_per_s": 3.8, "lifetime_ps": 4.9, "percent_of_heat": 2.1}], "heat_capacity_weighted_anharmonic_linewidth_percent_of_frequency": 3.7, "cubic_forces_at_classical_thermal_displacements_percent_of_harmonic": 14, "four_phonon_percent_of_heat_carrying_phonons_scattering": 15, "tunnelling_percent_of_conductivity": 20}, "ground_state": {"method": "r²SCAN", "program": "dft", "energy_above_hull_meV_per_atom": 0, "magnetic_order": "none"}, "notes_on_the_results": {"notes": ["The conductivity would be 19% higher without four-phonon scattering, and unchanged in the relaxation-time approximation.", "Our own correction for the longest sound waves, which phono3py's mesh samples poorly, gives 13% of the conductivity.", "The grains' walls are taken to scatter every phonon. The conductivity in grains includes 0.65 W/(m K) of tunnelling, which was calculated again with the walls' scattering added to the modes' widths. The values by axis within one grain include tunnelling.", "Tunnelling isn't calculated again for the mean values without four-phonon scattering and with one isotope of each element, but is held at 0.65 W/(m K).", "By the fitted force constants, the lowest optical mode at Γ is 101 cm⁻¹, with 88% of its kinetic energy on O (44% on O1 and 34% on O4) and 11% on P; and the lowest mode of the waves that double the cell, at q = (1/2, 0, 0), is 81 cm⁻¹, moving the atoms mostly along b, with 52% of its kinetic energy on O (20% on O4 and 15% on O1), 25% on Ti and 20% on P. A mode can be low because its atoms are heavy, so these shares needn't show which atom is held most loosely.", "A separate calculation of its harmonic spectrum, by frozen waves, found no imaginary mode at its own wavevectors."]}, "run_times": {"this_property": ["Drawing of randomly displaced supercells: 3 s on 4 vCPUs (Intel Xeon).", "r²SCAN single point, 50 runs: from 11 s (96 atoms, 4 k-points) to 54 s (160 atoms, 2×2×2 k-mesh) on 16 vCPUs (AMD EPYC), summing to 17 min.", "r²SCAN DFPT permittivity and Born charges with their ground state (32 atoms, 36 k-points, further k-points of its own for the field's response): 19 s on 16 vCPUs (AMD EPYC).", "phono3py and FourPhonon, phonon Boltzmann transport with three-phonon scattering and randomly sampled four-phonon processes, after a fit of force constants to given forces (32 atoms, 175 three-phonon q-points): 6.5 min on 16 vCPUs (Intel Xeon).", "Together these used 6.3 vCPU-hours."]}}